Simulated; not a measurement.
{"formula": "Ba2Pt6BAs", "space_group": "R-3m", "property": "plasma frequency and Fermi velocity", "method": {"name": "r²SCAN", "program": "The DFT code and BoltzTraP2 26.3.1", "known_error": "In our tests on 28 metals, its plasma frequencies missed the measured ones by 13% in the median and were mostly too high, most of all in the magnets Fe and FeSn, at 1.7 and 2.6 times the measured."}, "notes": ["BoltzTraP2 interpolated the bands from 13115 irreducible k-points. The sums over the Fermi surface are at 300 K, without spin–orbit coupling. The plasma frequency is Drude's, unscreened. All electrons are taken to have one mean free path λ, which isn't calculated. Correlations that make electrons heavier are left out."], "values": {"plasma_frequency_eV": 1.98, "rms_fermi_velocity_1e5_m_per_s": 2.54, "resistivity_times_mean_free_path_1e-16_ohm_m2": 37.0, "lowest_plasma_frequency_eV": 1.44, "highest_plasma_frequency_eV": 2.21, "resistivity_times_mean_free_path_along_best_axis_1e-16_ohm_m2": 31.4, "resistivity_times_mean_free_path_along_worst_axis_1e-16_ohm_m2": 57.6}, "structure": {"cell": {"a": 6.272, "c": 17.265}, "sites": [["Ba", "6c", 0, 0, 0.2121], ["Pt", "18h", 0.148, 0.852, 0.6137], ["B", "3a", 0, 0, 0], ["As", "3b", 0, 0, 0.5]], "relaxed_in": "r²SCAN", "starting_structure": "a calculated one from the Alexandria database"}, "ground_state": {"method": "r²SCAN", "program": "dft", "energy_above_hull_meV_per_atom": 70, "magnetic_order": "none"}, "notes_on_the_results": {"notes": ["The plasma frequency is 2.21 eV in the ab plane and 1.44 along c, with a root mean square of 1.98. On their own k-mesh, these sums have 0.46 states per eV and atom at the Fermi level.", "The resistivity times λ is 31.4 × 10⁻¹⁶ Ω m² in the ab plane and 57.6 along c, with a harmonic mean of 37.0.", "The remaining notes are on the crystal's structure and ground state.", "The crystal's relaxation began in space group C2/m with 10 atoms in the primitive cell, and ended within 0.03 Å of the higher symmetry of space group R-3m."]}, "run_times": {"this_property": ["r²SCAN single point with band energies, 28 runs (10 atoms, 240 k-points): from 12 s (bands at 114 k-points) to 49 s (bands at 1,093 k-points) on 16 vCPUs, summing to 16 min.", "BoltzTraP2, band interpolation and Boltzmann transport, 4 runs (10 atoms, 7 bands): from 4 s (114 irreducible k-points) to 20 s (2,200 irreducible k-points) on 4 vCPUs (AMD EPYC), summing to 35 s.", "BoltzTraP2, band interpolation and Boltzmann transport, 2 runs (10 atoms, 7 bands): 84 s (6,161 irreducible k-points) and 9.6 min (13,115 irreducible k-points) on 32 vCPUs (Intel Xeon).", "Together these used 10 vCPU-hours."]}}